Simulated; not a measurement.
{"formula": "NiPtSi2", "space_group": "P4mm", "property": "electric field gradients and quadrupole couplings", "method": {"name": "r²SCAN", "program": "our DFT code", "known_error": "These runs use's own PAW data, which differ from the ground state's."}, "notes": ["The gradients are for atoms at rest. Vzz is the tensor's principal value of largest size. A coupling is the size of eQVzz/h, for the isotope's tabulated quadrupole moment Q (Stone, IAEA, INDC(NDS)-0833, 2021). A site's number counts its element's sites in the structure's order.", "Spin–orbit coupling is left out, which can move the gradients at and beside Pt. In our tests it moved some heavy elements' by next to nothing, and Bi's in Bi₂Se₃ by over half.", "We haven't compared a gradient at Pt with measurement, so the known error doesn't cover it."], "caution": "Some of these results are doubtful; see the notes after them.", "structure": {"cell": {"a": 3.288, "c": 4.829}, "sites": [["Ni", "1a", 0, 0, 0], ["Pt", "1b", 0.5, 0.5, 0.3342], ["Si", "1a", 0, 0, 0.525], ["Si", "1b", 0.5, 0.5, 0.8383]], "relaxed_in": "r²SCAN", "starting_structure": "a calculated one from the Alexandria database"}, "values": {"sites": {"Ni": {"Vzz_1e21_V_per_m2": -0.94, "asymmetry": 0.0, "isotope": "61Ni", "quadrupole_coupling_size_MHz": 3.68, "highest_NQR_line_MHz": 1.84}, "Pt": {"Vzz_1e21_V_per_m2": -15.5, "asymmetry": 0.0, "Vzz_axis": "along c (towards a neighbouring Si)"}, "Si1": {"Vzz_1e21_V_per_m2": -3.59, "asymmetry": 0.0}, "Si2": {"Vzz_1e21_V_per_m2": -3.31, "asymmetry": 0.0}}}, "ground_state": {"method": "r²SCAN", "program": "our DFT code", "energy_above_hull_meV_per_atom": 127, "magnetic_order": "none"}, "notes_on_the_results": {"notes": ["By Löwdin's projections in our DFT code, Pt's d orbitals hold 8.96 electrons, and dxy + dx²−y² − (dxz + dyz)/2 − dz² is +0.09, with z along the axis of Vzz. These counts move charge from anions to cations, so they compare only between sites with like neighbours, and to about 0.03 electron. A positive imbalance makes Vzz more positive, but uneven p orbitals, which aren't counted, often outweigh it.", "The gradient at Pt is what is left of large parts that cancel.", "The gradient at Ni is less sure than the known error says. In our repeats of gradients over 0.3 × 10²¹ V/m² that passed our other checks, our DFT code's and VASP's sizes differed by over a quarter at 17 of 48 sites of Ni, against 4% of the sites of most other elements.", "At Ni, Si1 and Si2, a coarser mesh of k-points may change the gradient by up to a quarter, or by 0.04 × 10²¹ V/m² where it is small.", "The remaining notes are on the crystal's structure and ground state.", "The crystal lies 127 meV per atom above another structure of this formula, one built by analogy with a form of NiPtGe₂, in space group P2_1/m."]}, "run_times": {"this_property": ["Our DFT code, r²SCAN single point with electric field gradients (4 atoms, 18,432 k-points): 2.1 min on 4 vCPUs (Intel Xeon).", "Our DFT code, r²SCAN single point with electric field gradients on a coarser k-mesh as a check (4 atoms, 7,436 k-points): 22 s on 4 vCPUs (Intel Xeon).", "Our DFT code, r²SCAN single point (4 atoms, 3,920 k-points): 20 s on 4 vCPUs (AMD EPYC).", "Together these used 11 vCPU-minutes."]}}